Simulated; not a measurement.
{"formula": "Th2CoC", "space_group": "Cmcm", "property": "Bader charges", "method": {"name": "r²SCAN, with Bader's analysis of the density", "program": "our DFT code", "known_error": "In our tests on over 100 crystals, our DFT code's and VASP's mean charges of an element differed by 0.01 e in the median, and by about 0.3 e at most, in perchlorates, where our DFT code's match a calculation with all the electrons."}, "notes": ["Sites are numbered by element in the order of the structure's list, and are given only where an element's atoms differ by 0.05 e or more.", "A Bader charge is not an oxidation state: in a salt it's usually smaller, and in an alloy it also counts how the atoms share the space.", "Our own script averages the atoms' charges, and gives any maximum of the density on a bond between two like atoms of a non-metal or metalloid to those atoms.", "Electrons between the atoms, as in an electride, count as an atom's unless the density has a maximum there.", "The values leave out spin–orbit coupling.", "The remaining notes are on the crystal's structure and ground state.", "r²SCAN puts the magnetic metals Cr, Fe and Co too low in energy beside many of their compounds, so one that has been made can seem unstable, most of all where that element is among its competing phases."], "structure": {"cell": {"a": 3.776, "b": 21.961, "c": 3.813}, "sites": [["Th", "4c", 0, 0.0713, 0.25], ["Th", "4c", 0, 0.3084, 0.25], ["Co", "4c", 0, 0.4575, 0.25], ["C", "4c", 0, 0.1903, 0.25]], "relaxed_in": "r²SCAN", "starting_structure": "a calculated one from the Alexandria database"}, "values": {"mean_charges_e": {"Th": 1.58, "Co": -1.11, "C": -2.06}, "charges_of_unlike_sites_e": {"Th1": 1.25, "Th2": 1.91}, "mean_basin_volumes_Å3": {"Th": 22.2, "Co": 17.6, "C": 17.1}}, "ground_state": {"method": "r²SCAN", "program": "our DFT code", "energy_above_hull_meV_per_atom": 9, "magnetic_order": "none"}, "run_times": {"this_property": ["Our DFT code, r²SCAN single point with Bader charges (8 atoms, 640 k-points): 60 s on 4 vCPUs (Intel Xeon)."]}}